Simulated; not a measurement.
{"material": "Ni₃In with Co on 9 of 18 Ni sites and Pb on 3 of 6 In sites", "family": "alloyed compounds of solder joints and wire bonds", "design": {"compound": "Ni3In", "pad_additive": "Co", "pad_percent": 50, "solder_additive": "Pb", "solder_percent": 50}, "method": "r²SCAN with PAW at 550 eV and 0.25 eV of Methfessel–Paxton smearing, on a k-mesh that stands for a block about 54 Å wide (80 Å for cells of up to eight atoms). The cell and atoms are relaxed within their starting symmetry, from a measured structure or a listed one that a learned potential may have relaxed. Additives sit where the learned potential PET-MAD, by relaxing candidates, finds them lowest. The elements and rivals were relaxed beforehand in the same way. Where a crystal has no moments and its bands overlap by under 0.4 eV, its gap is given too, in r²SCAN and HSE06, without spin–orbit coupling.", "check_against_measurements": {"summary": "For plain compounds the change of volume passed its check against diffraction, where differences between two missed by 1.6 percentage points (root mean square, 106 crystals), or 2.1 for those of Fe and Co (19). So did an additive's effect on it in alloys without Fe or Co, missing by 0.8 in 10 series. The heat was compared with calorimetry on 52 crystals, and on 11 additions, whose effects it missed by 3.7 kJ for each mole of atoms, against a bar of 2.5, and the energy above rivals is unchecked.", "properties": {"change of volume": {"bar": "missed, with an error in an additive's effect of 1.01 percentage points in alloys with Fe or Co, the only ones that missed, against a bar of 1 and 1.7 for predicting no change", "least_change_taken_as_resolved": "2.2 percentage points"}, "heat of reaction": {"bar": "missed, with an error in a change of 11 kJ for each mole of atoms, against a bar of 8 and 27 for predicting no change", "least_change_taken_as_resolved": "11.1 kJ/mol of atoms"}}}, "no_result": "The electrons did not reach self-consistency.", "run_times": ["search of arrangements with the learned potential PET-MAD (24 atoms): 164 s on 16 vCPUs (AMD EPYC).", "r²SCAN relaxation of the cell (24 atoms): 5,531 s on 16 vCPUs (Intel Xeon).", "a step, with no result: 4,129 s on 60 vCPUs (AMD EPYC)."]}